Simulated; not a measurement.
{"film": "amorphous GeSe₂", "guest": "Mo", "charge": "0", "method": "Plane-wave PAW DFT in our DFT code, at Γ, in fixed periodic cells with one added atom of the guest. Many starts were proposed by a learned potential, and r²SCAN found every structure here, with a cutoff of 330 eV, coarse grids and a held total spin. Energies are single points at those structures, with a free spin and the program's search for lower electronic states, in r²SCAN, r²SCAN+rVV10 and PBEsol at 570 eV, and in HSE06 and DD-PBE0 at 510 eV. (The cutoffs are smooth, and the program's warnings quote their upper ends, 10% higher.) Another method may prefer another site, spin or path than r²SCAN's. DD-PBE0 is PBE0 with 1/ε∞ of exact exchange, here 0.18. A full shell with a wide gap was tested for a magnetic state only in r²SCAN. There is no spin–orbit coupling, and no thermal or zero-point term. A cell's highest filled and lowest empty Kohn–Sham levels are given where they lie at the guest, shifted for its images, which can put them outside the gap.", "cells": "The film is modelled by 6 periodic cells, with no surface, which were chosen from 10 for a low energy and a wide gap. First a learned NEP potential quenched them from the melt at a median rate of about 0.5 K/ps under 0.3 GPa, and the learned PET-MAD-S 1.6 annealed those. r²SCAN, in an earlier build of our DFT code, then aged each by keeping whichever of over 100 local disturbances lowered it, and r²SCAN+rVV10 relaxed it to zero stress. This record uses 3 of them. ", "check_against_measurements": "This film and charge haven't been checked. In the method's main check, which it missed, singly charged ions' barriers in SiO₂ and As₂Se₃ were about a quarter too low. Six looser comparisons were from 56% too low to 31% too high, and four disputed or doubtful measurements were missed by factors of 2 to 9.", "known_errors": "Cells' barriers scatter by a median 21% of their mean. A missed chain leaves a barrier too high, and a missed site too low. Searched twice as hard from another seed, 11 barriers under 2.8 eV moved by a mean of 7% (37% at worst). Higher ones are usually too high: 11 moved by a mean of 12% (39% at worst), mostly downwards. The RPA, at r²SCAN's structures, differed from 113 full shells' barriers by a mean of 4%, and VASP's r²SCAN from 14 barriers by 1%. In cells four times as large, 9 barriers at charge +1 moved by a mean of 1.4%, and 3 other saddles weren't found again. Real films have rarer and deeper traps, and other defects, than a few small cells do.", "film_alone": {"atoms_in_a_cell": {"Ge": 34, "Se": 68}, "density_g_per_cm3": 4.15, "r²SCAN_permittivity_at_Γ_as_a_median_of_three_cells": {"static": 7.86, "optical": 5.7}, "flaws_summed_over_these_cells": {"Ge with 2 bonds": 5, "Ge with 3 bonds": 3, "Se with 3 bonds": 4, "Se with 1 bonds": 1}}, "definitions": "A cell's barrier is the highest top on the lowest chain of hops found that takes the guest from its lowest site to a site at least 10 Å away, and counts from the lowest site. The search, in r²SCAN, pulled the guest from the low sites in many directions, ran elastic bands between some of them, converged the saddles that mattered, and relaxed to both sides of each. The other methods were run only at the first site and r²SCAN's one or two highest tops, so they can miss their own highest. It's that atom's own barrier, with no field and no other defect. The charge is the whole cell's, and the barrier has no correction for its images. The film's strain energy is that of its atoms as they stand, with the guest taken away, over the untouched film. Its lasting change compares the last site with the first, each emptied and relaxed. Two of the film's atoms count as bonded up to 0.33 Å over their covalent radii's sum, unless both are Si, Ge, B or P and they share two or more N, O or C neighbours. A bond is listed as broken or made only if their distance also changes by over 0.5 Å, and a metal's contacts with metals, Si or Ge aren't listed.", "this_charge's_mean_energy_over_the_stablest_at_mid-gap_eV": {"r²SCAN": 0.0, "HSE06": 0.0}, "mean_barrier_eV": {"r²SCAN": 2.49, "r²SCAN+rVV10": 2.46, "PBEsol": 2.33, "HSE06": 2.73, "DD-PBE0": 2.63}, "methods_spread_percent_of_r²SCAN's": 16, "methods_agree_on_the_cells'_order": true, "rates": {"about": "log₁₀ of the rate a second of such a move, from each method's mean barrier, with an assumed prefactor of 10¹³ a second, no field, and the film and the charge unchanged. An error of 0.2 eV is 1.5 powers of ten at 400 °C.", "100 °C": {"r²SCAN": -20.6, "r²SCAN+rVV10": -20.2, "PBEsol": -18.5, "HSE06": -23.9, "DD-PBE0": -22.5, "r²SCAN's_slowest_and_fastest_cells": [-29.4, -12.6]}, "400 °C": {"r²SCAN": -5.6, "r²SCAN+rVV10": -5.4, "PBEsol": -4.4, "HSE06": -7.4, "DD-PBE0": -6.7, "r²SCAN's_slowest_and_fastest_cells": [-10.5, -1.2]}}, "by_cell": {"cell 1": {"search": "438 pulls (173 of them drawing together atoms of the film that had lost a bond) and 23 bands met 399 sites and 22 converged saddles, in 32,442 force calls, of which the last 4,692 gained little or nothing.", "barrier_eV": {"r²SCAN": 2.45, "r²SCAN+rVV10": 2.44, "PBEsol": 2.28, "HSE06": 2.74, "DD-PBE0": 2.61}, "r²SCAN": {"lowest_site": {"film's_bonds_changed": {"broken": {"Ge–Se": 2, "Se–Se": 1}, "made": {"Ge–Se": 1}}, "neighbours_Å": "Se 2.24, Se 2.52, Ge 2.56, Se 2.58, Se 2.59, Se 2.71", "guest's_Bader_charge_e": 1.1, "cell's_moment_μB": 0, "highest_filled_level": {"share_on_the_guest": 0.24}, "lowest_empty_level": {"share_on_the_guest": 0.24}, "film's_strain_energy_eV": 3.9, "atoms_within_3.6_Å_of_the_guest_xyz": "Se 0.20 -1.50 -1.65; Se -2.38 -0.57 0.61; Ge -0.37 1.54 -2.01; Se 2.47 0.74 0.06; Se 0.75 -1.15 2.19; Se -0.66 2.46 0.92; Ge -2.54 1.53 1.91"}, "highest_top": {"distance_from_the_lowest_site_Å": 6.7, "film's_bonds_changed_since_then": {"broken": {"Ge–Se": 1}, "made": {"Ge–Se": 2}}, "neighbours_Å": "Se 2.24, Se 2.46, Se 2.48, Se 2.51, Se 2.79", "guest's_Bader_charge_e": 1.17, "cell's_moment_μB": 0.0, "guest's_Hirshfeld_moment_μB": 0.52, "film's_strain_energy_eV": 5.34, "atoms_within_3.6_Å_of_the_guest_xyz": "Se 0.25 1.21 1.86; Se 1.06 -2.06 0.83; Se 1.74 -0.44 -1.71; Se -2.21 -1.14 0.36; Se -1.31 1.57 -1.90; Ge -3.22 0.67 -0.81"}, "hops": [{"top_eV": 2.01, "top_is": "the highest point of a pull or a band, as no saddle converged", "neighbours_at_the_top_Å": "Se 2.25, Ge 2.45, Se 2.45, Se 2.69, Se 2.71, Ge 3.10", "next_site_eV": 0.9, "neighbours_there_Å": "Se 2.23, Se 2.46, Ge 2.52, Se 2.61, Se 2.77, Se 2.92", "guest_moves_Å": 2.1, "film's_largest_move_Å": 1.2, "lesser_sites_passed": 2}, {"top_eV": 2.44, "top_is": "the highest point of a pull or a band, as no saddle converged", "neighbours_at_the_top_Å": "Se 2.21, Se 2.37, Se 2.46, Ge 2.81, Ge 2.87", "next_site_eV": 0.99, "neighbours_there_Å": "Se 2.23, Se 2.45, Se 2.49, Se 2.62, Se 2.76, Se 2.99", "guest_moves_Å": 4.4, "film's_largest_move_Å": 2.4, "lesser_sites_passed": 4}, {"top_eV": 2.45, "neighbours_at_the_top_Å": "Se 2.24, Se 2.46, Se 2.48, Se 2.51, Se 2.79", "next_site_eV": 1.45, "neighbours_there_Å": "Se 2.22, Se 2.36, Se 2.58, Se 2.65, Se 2.67", "guest_moves_Å": 2.0, "film's_largest_move_Å": 2.8, "lesser_sites_passed": 3}, {"top_eV": 2.31, "top_is": "the highest point of a pull or a band, as no saddle converged", "neighbours_at_the_top_Å": "Se 2.30, Se 2.32, Se 2.42, Se 2.56", "next_site_eV": 0.6, "neighbours_there_Å": "Se 2.41, Se 2.41, Se 2.52, Se 2.52, Ge 2.62, Se 2.63", "guest_moves_Å": 2.7, "film's_largest_move_Å": 2.4, "lesser_sites_passed": 6}, {"top_eV": 1.44, "neighbours_at_the_top_Å": "Se 2.27, Se 2.37, Se 2.47, Se 2.58, Se 2.68", "next_site_eV": 0.52, "neighbours_there_Å": "Se 2.24, Se 2.35, Se 2.38, Se 2.44", "guest_moves_Å": 1.7, "film's_largest_move_Å": 1.7}, {"top_eV": 2.06, "top_is": "the highest point of a pull or a band, as no saddle converged", "neighbours_at_the_top_Å": "Se 2.30, Se 2.40, Se 2.42, Se 2.47, Se 3.26", "next_site_eV": 1.19, "neighbours_there_Å": "Se 2.22, Se 2.36, Se 2.39, Se 2.42", "guest_moves_Å": 1.8, "film's_largest_move_Å": 1.5, "lesser_sites_passed": 1}], "film's_bonds_changed_at_the_end": {"broken": {"Ge–Se": 3, "Se–Se": 1}, "made": {"Ge–Se": 3}}, "lasting_change_in_the_film_eV": 0.29}}, "cell 2": {"search": "3 paths that a learned potential proposed, 414 pulls (165 of them drawing together atoms of the film that had lost a bond) and 20 bands met 314 sites and 37 converged saddles, in 27,754 force calls, of which the last 4,046 gained little or nothing.", "barrier_eV": {"r²SCAN": 1.89, "r²SCAN+rVV10": 1.89, "PBEsol": 1.85, "HSE06": 2.18, "DD-PBE0": 2.14}, "r²SCAN": {"lowest_site": {"film's_bonds_changed": {"broken": {"Ge–Se": 3}, "made": {"Ge–Se": 1}}, "neighbours_Å": "Se 2.49, Se 2.52, Se 2.54, Se 2.61, Se 2.71, Se 2.78, Ge 3.05", "guest's_Bader_charge_e": 1.24, "cell's_moment_μB": 2.0, "guest's_Hirshfeld_moment_μB": 1.63, "highest_filled_level": {"share_on_the_guest": 0.21}, "lowest_empty_level": {"share_on_the_guest": 0.39}, "film's_strain_energy_eV": 3.92, "atoms_within_3.6_Å_of_the_guest_xyz": "Se 0.18 -1.67 1.83; Se 0.68 -1.72 -1.71; Se 2.10 1.27 -0.67; Se -1.26 1.65 -1.59; Se -2.53 -0.97 -0.17; Se -0.40 2.22 1.62; Ge -1.47 -0.72 -2.57; Ge -1.58 -2.89 0.83"}, "highest_top": {"distance_from_the_lowest_site_Å": 3.3, "film's_bonds_changed_since_then": {"broken": {"Ge–Se": 2}, "made": {"Ge–Se": 3}}, "neighbours_Å": "Se 2.44, Se 2.49, Se 2.53, Se 2.55, Ge 2.58", "guest's_Bader_charge_e": 1.07, "cell's_moment_μB": 2.0, "guest's_Hirshfeld_moment_μB": 1.88, "film's_strain_energy_eV": 3.49, "atoms_within_3.6_Å_of_the_guest_xyz": "Se -1.59 -1.17 1.43; Se 0.24 2.15 -1.23; Se 1.91 -0.98 1.34; Se -0.07 -1.45 -2.10; Ge 0.69 2.19 1.19"}, "hops": [{"top_eV": 1.33, "neighbours_at_the_top_Å": "Se 2.46, Se 2.47, Se 2.58, Se 2.58, Se 2.64", "next_site_eV": 0.63, "neighbours_there_Å": "Ge 2.58, Se 2.61, Se 2.61, Se 2.61, Se 2.72, Se 2.72, Se 2.80", "guest_moves_Å": 2.3, "film's_largest_move_Å": 1.3, "lesser_sites_passed": 2}, {"top_eV": 1.16, "top_is": "the highest point of a pull or a band, as no saddle converged", "neighbours_at_the_top_Å": "Se 2.44, Se 2.52, Se 2.53, Ge 2.55, Se 2.69, Se 2.82", "next_site_eV": 0.53, "neighbours_there_Å": "Se 2.48, Se 2.49, Se 2.62, Se 2.69, Ge 2.69, Se 2.70", "guest_moves_Å": 0.9, "film's_largest_move_Å": 0.9, "lesser_sites_passed": 1}, {"top_eV": 1.89, "neighbours_at_the_top_Å": "Se 2.44, Se 2.49, Se 2.53, Se 2.55, Ge 2.58", "next_site_eV": 1.01, "neighbours_there_Å": "Se 2.31, Se 2.57, Se 2.58, Ge 2.62, Ge 2.66, Se 2.72", "guest_moves_Å": 2.7, "film's_largest_move_Å": 2.7, "lesser_sites_passed": 6}, {"top_eV": 1.55, "neighbours_at_the_top_Å": "Se 2.24, Se 2.55, Ge 2.60, Ge 2.64", "next_site_eV": 0.74, "neighbours_there_Å": "Se 2.31, Se 2.57, Ge 2.58, Se 2.66, Ge 2.67, Se 2.67", "guest_moves_Å": 2.4, "film's_largest_move_Å": 1.8, "lesser_sites_passed": 3}, {"top_eV": 1.8, "neighbours_at_the_top_Å": "Se 2.48, Se 2.50, Se 2.54, Se 2.55, Se 2.69, Ge 3.12", "next_site_eV": 1.0, "neighbours_there_Å": "Se 2.29, Ge 2.57, Ge 2.57, Se 2.60, Se 2.63, Se 2.68", "guest_moves_Å": 3.2, "film's_largest_move_Å": 2.8, "lesser_sites_passed": 7}, {"top_eV": 1.5, "top_is": "the highest point of a pull or a band, as no saddle converged", "neighbours_at_the_top_Å": "Se 2.34, Se 2.57, Se 2.58, Se 2.62, Ge 2.70, Ge 2.81, Ge 3.31", "next_site_eV": 0.41, "neighbours_there_Å": "Se 2.48, Se 2.53, Se 2.58, Se 2.61, Se 2.70, Ge 2.73", "guest_moves_Å": 2.6, "film's_largest_move_Å": 1.8, "lesser_sites_passed": 1}], "film's_bonds_changed_at_the_end": {"broken": {"Ge–Se": 3}, "made": {"Ge–Se": 4}}, "lasting_change_in_the_film_eV": -1.15}}, "cell 3": {"search": "629 pulls (274 of them drawing together atoms of the film that had lost a bond) and 14 bands met 497 sites and 23 converged saddles, in 43,474 force calls, of which the last 14,628 gained little or nothing.", "barrier_eV": {"r²SCAN": 3.14, "r²SCAN+rVV10": 3.04, "PBEsol": 2.87, "HSE06": 3.27, "DD-PBE0": 3.14}, "r²SCAN": {"lowest_site": {"film's_bonds_changed": {"broken": {"Ge–Se": 3, "Se–Se": 1}, "made": {"Ge–Se": 2}}, "neighbours_Å": "Se 2.23, Se 2.40, Se 2.50, Se 2.58, Ge 2.63", "guest's_Bader_charge_e": 1.12, "cell's_moment_μB": 0, "highest_filled_level": {"share_on_the_guest": 0.5}, "film's_strain_energy_eV": 3.94, "atoms_within_3.6_Å_of_the_guest_xyz": "Se 1.47 -0.23 -1.66; Se -0.86 2.23 0.26; Se -0.81 -1.89 1.43; Se 1.78 0.50 1.81; Ge -2.23 -0.67 -1.22; Ge 0.93 -1.48 2.92; Ge 0.52 2.59 2.19"}, "highest_top": {"distance_from_the_lowest_site_Å": 4.2, "film's_bonds_changed_since_then": {"broken": {"Ge–Se": 5}, "made": {"Ge–Se": 2, "Se–Se": 2}}, "neighbours_Å": "Se 2.44, Se 2.49, Se 2.52, Ge 2.56, Ge 2.60, Se 2.66", "guest's_Bader_charge_e": 1.05, "cell's_moment_μB": 0.0, "guest's_Hirshfeld_moment_μB": 0.48, "lowest_empty_level": {"share_on_the_guest": 0.35}, "film's_strain_energy_eV": 5.93, "atoms_within_3.6_Å_of_the_guest_xyz": "Se 0.58 2.32 -0.49; Se 2.00 -0.92 -1.16; Se -0.63 1.18 2.14; Ge -2.55 -0.21 0.00; Ge -0.55 -2.46 -0.63; Se 0.40 -2.06 1.63; Ge 1.88 1.25 -2.15; Ge -1.23 -0.95 2.97"}, "hops": [{"top_eV": 0.98, "neighbours_at_the_top_Å": "Se 2.28, Se 2.38, Se 2.40, Se 2.41, Ge 3.03", "next_site_eV": 0.44, "neighbours_there_Å": "Se 2.24, Se 2.49, Ge 2.55, Se 2.56, Se 2.64, Se 2.65", "guest_moves_Å": 1.5, "film's_largest_move_Å": 2.4, "lesser_sites_passed": 3}, {"top_eV": 2.63, "top_is": "the highest point of a pull or a band, as no saddle converged", "neighbours_at_the_top_Å": "Se 2.31, Se 2.48, Se 2.49, Se 2.60, Se 2.71, Se 2.98", "next_site_eV": 1.47, "neighbours_there_Å": "Se 2.27, Se 2.40, Se 2.45, Se 2.50, Se 2.75", "guest_moves_Å": 2.0, "film's_largest_move_Å": 1.6, "lesser_sites_passed": 2}, {"top_eV": 2.36, "neighbours_at_the_top_Å": "Se 2.29, Se 2.29, Se 2.50, Se 2.59, Ge 2.61, Ge 2.97", "next_site_eV": 1.53, "neighbours_there_Å": "Se 2.23, Se 2.41, Se 2.61, Ge 2.62, Ge 2.62, Ge 2.72", "guest_moves_Å": 2.0, "film's_largest_move_Å": 2.4, "lesser_sites_passed": 3}, {"top_eV": 3.14, "neighbours_at_the_top_Å": "Se 2.44, Se 2.49, Se 2.52, Ge 2.56, Ge 2.60, Se 2.66", "next_site_eV": 1.59, "neighbours_there_Å": "Se 2.37, Se 2.42, Se 2.42, Ge 2.61, Ge 2.74, Se 2.82, Ge 2.91", "guest_moves_Å": 2.7, "film's_largest_move_Å": 2.4, "lesser_sites_passed": 6}, {"top_eV": 2.24, "neighbours_at_the_top_Å": "Se 2.40, Se 2.44, Ge 2.62, Se 2.67, Se 2.75, Se 2.78, Ge 2.96, Ge 3.02, Ge 3.11", "next_site_eV": 1.47, "neighbours_there_Å": "Se 2.40, Se 2.41, Se 2.42, Ge 2.46, Se 2.73, Ge 3.11", "guest_moves_Å": 1.7, "film's_largest_move_Å": 1.3, "lesser_sites_passed": 2}, {"top_eV": 3.02, "top_is": "the highest point of a pull or a band, as no saddle converged", "neighbours_at_the_top_Å": "Se 2.31, Se 2.36, Se 2.45, Ge 2.51, Ge 2.93", "next_site_eV": 2.11, "neighbours_there_Å": "Se 2.31, Se 2.36, Se 2.49, Ge 2.49, Se 2.70, Ge 3.09", "guest_moves_Å": 4.5, "film's_largest_move_Å": 3.3, "lesser_sites_passed": 3}], "film's_bonds_changed_at_the_end": {"broken": {"Ge–Se": 6}, "made": {"Ge–Se": 4, "Se–Se": 2}}, "lasting_change_in_the_film_eV": 0.94}}}, "doubts": ["Some of these results are doubtful; see the notes after them."], "notes_on_the_results": {"doubts": ["At the highest top in cell 1, the state in r²SCAN, r²SCAN+rVV10, HSE06 and DD-PBE0 has opposite spins on different atoms, but the structure was found without spin.", "At the lowest site in cell 1, the guest binds to or undoes a flaw of the cell's own (Ge with 2 bonds), which may hold some of the charge, and may be rarer in a real film.", "In cell 1 the guest leaves the film damaged, so a lower way probably exists, which may be a collective one.", "At the lowest site in cell 2, the guest binds to or undoes a flaw of the cell's own (Ge with 3 bonds, Se with 3 bonds), which may hold some of the charge, and may be rarer in a real film.", "At the highest top in cell 3, the state in r²SCAN, r²SCAN+rVV10, HSE06 and DD-PBE0 has opposite spins on different atoms, but the structure was found without spin.", "At the lowest site in cell 3, the guest binds to or undoes a flaw of the cell's own (Se with 1 bonds), which may hold some of the charge, and may be rarer in a real film.", "In cell 3 the guest leaves the film damaged, so a lower way probably exists, which may be a collective one.", "In the single step over the highest top in cell 3, one of the film's atoms moves 2.0 Å, and the guest only 0.4 Å. That may be what frees the guest, or a lower chain may avoid it."]}, "run_times": ["further relaxations at one charge, in r²SCAN at the searches' cutoff, in our DFT code, 3 runs (103 atoms): 221 to 363 s each on one H200.", "a stretch of the search for hops, in r²SCAN at the searches' cutoff, in our DFT code, 6 runs (103 atoms): 430 to 3,750 s each on one H200.", "searches for saddles and their ends with a learned potential, and not DFT, 6 runs (103 atoms): 735 to 1,025 s each on one shared H100.", "single points in r²SCAN, with the search for lower states, in our DFT code, 12 runs (102 to 103 atoms): 398 to 7,865 s each on 8 vCPUs (AMD EPYC, AMD EPYC 9755, Intel Xeon).", "single points in r²SCAN, then r²SCAN+rVV10, then PBEsol, with the search for lower states, in our DFT code, 9 runs (103 atoms): 499 to 2,045 s each on 8 vCPUs (AMD EPYC, AMD EPYC 9755, Intel Xeon).", "single points in HSE06, then DD-PBE0, with the search for lower states, in our DFT code, 4 runs (103 atoms): 5,284 to 7,407 s each on 16 vCPUs (Intel Xeon, Intel Xeon Platinum 8488C).", "single points in HSE06, then DD-PBE0, with the search for lower states, in our DFT code, 5 runs (103 atoms): 60 to 89 s each on one H100.", "relaxations of the film with the guest taken out, in r²SCAN at the searches' cutoff, in our DFT code, 3 runs (102 atoms): 781 to 810 s each on 4 vCPUs (AMD EPYC, AMD EPYC 9755).", "saddles from proposed paths, in r²SCAN at the searches' cutoff, in our DFT code (103 atoms): 339 s on one H200.", "bands that could complete a lower chain, in r²SCAN at the searches' cutoff, in our DFT code, 2 runs (103 atoms): 96 to 107 s each on one H100.", "a stretch of the search for hops, in r²SCAN at the searches' cutoff, in our DFT code, 3 runs (103 atoms): 999 to 3,441 s each on one H100.", "a stretch of the search for hops, in r²SCAN at the searches' cutoff, in our DFT code, 3 runs (103 atoms): 7,769 to 9,828 s each on 16 vCPUs (AMD EPYC, Intel Xeon)."]}